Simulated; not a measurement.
{"property": "capture of carriers at a defect's level", "host": "monoclinic HfO₂", "formula": "HfO2", "space_group": "P2_1/c", "defect": "Lu on a site of Hf next to a vacancy of O", "symbol": "Lu_Hf–v_O", "level": "(+1/0)", "lies_on": "site 2 of O's 2 kinds (3 Hf at a mean 2.08 Å in the crystal)", "series": ["Capture at the levels of Lu_Hf–v_O in monoclinic HfO₂", "Capture at the (+1/0) level of Lu_Hf in monoclinic HfO₂, alone and with a neighbouring defect", "Capture at the (+1/0) level of v_O in monoclinic HfO₂, alone and with a neighbouring defect"], "method": "Every value is calculated by DFT, and not measured, in our plane-wave PAW DFT code. Each is under its method's name: the screened hybrid HSE06; DD-r²SCAN, which is r²SCAN with a share of 1/ε∞ = 0.22 of unscreened exact exchange; the middle-range hybrid HISS; or plain r²SCAN, whose gap is too narrow. The cell has 144 sites, on r²SCAN's lattice, with one mean-value k-point and smooth cutoffs centred on 510 eV (HSE06 and HISS) and 540 eV (DD-r²SCAN and r²SCAN). Each charge's start came from a search of many sites, shapes and spins in r²SCAN and HSE06, on an earlier build. HSE06 relaxed those starts. To find two states that a downhill path joins, one charge's structure is then given the other charge and relaxed. Each method relaxed both states at those spins, and followed each along the line through the minima, with closed shells kept unpolarised. Lower electronic states were searched for at both minima's structures, and not at the other points. The points take a looser SCF tolerance than the default, which moved a test's energy by under 0.2 meV. Where the carrier leaves its orbital on the defect, the difference of the two curves is extended as a straight line. Levels have Kumagai and Oba's correction (Phys. Rev. B 89, 195205), and count from that method's own band edges. The ions beyond the cell are added, as a second vibration that a point charge displaces, to the relaxation energies, Huang–Rhys factors, light, barriers and cross-sections. Cross-sections follow Alkauskas, Yan and Van de Walle (Phys. Rev. B 90, 075202), on each method's anharmonic curves. All take HSE06's electron–phonon coupling with the bands within 26 meV of the edge, uncorrected for the cell's charge, and a point charge's Sommerfeld factor at HSE06's harmonic mean mass. That analysis is by our own code. There is no spin–orbit coupling, dispersion term, vibrational entropy or narrowing of the gap by vibrations.", "lab_check": {"result": "This kind missed most of the marks that were set before it was compared with measurements. Only its levels passed. The figures are HSE06's, mostly for Si, Ge and GaN, and no gate oxide or silicon nitride was checked.", "levels": "Passed in HSE06 and DD-r²SCAN, and missed in the other two. 55 of 57 were found, and missed by 0.13 eV on average (10% of the gap), and by up to 0.67. DD-r²SCAN's missed by 0.13, HISS's by 0.18 and r²SCAN's by 0.28. Differences within a host missed by 0.14 eV, which is 90% of their mean size, though those over 0.2 eV had the right sign in 93% of pairs. The only three in oxides (Ga₂O₃ and ZnO) were all about 0.4 eV too shallow (34 to 71% of their depth). HSE06's gaps of GaN and AlN are 8% too narrow, and the other hybrids' 5 to 16% too wide. Oxides' gaps may be further off.", "relaxation_energies": "Missed. 20 were too large by 0.17 eV on average (53% of the measured mean), as an offset and not a factor, and the other hybrids' were larger still. In GaN about 0.07 eV of that comes from how the measured ones are defined. Changes within a host were good to 28%, and those over 0.1 eV had the right sign in 96% of pairs. Ten phonon energies were 37% too low, largely as they leave out the ions beyond the cell.", "light": "Missed. All 16 energies were too low, by 0.45 eV on average (17%; DD-r²SCAN's missed by 12% and HISS's by 11%) and by up to 1.3 in ZnO, though changes over 0.2 eV within a host all had the right sign. Ten widths in GaN were within 11% on average, but their order was unreliable.", "cross_sections": "Missed badly. 30 of 44 got a value. The 16 that release under three times their relaxation energy were off by a median factor of 10, and by up to 10⁵. The other 14 were off by a median factor of about 6,000, and by up to 10¹⁰ or more, nearly all too low, as were all 7 at attractive centres.", "barriers": "Missed. The cross-sections' own had a value for only 11, which missed by 0.02 eV on average, or as much as their size. Of the 16 classical barriers on the curves, 8 were under 0.1 eV, and the rest were 0.12 to 2.3 eV. So a high barrier or a small cross-section here doesn't show that the real capture is slow."}, "known_error": "A random sample, of 69 levels of 25 defects, was repeated in HSE06 in a cell about twice as large, at one k-point. In gaps over 2 eV the levels moved by 0.3% of the gap on average, the relaxation energies by 1.5% of their mean and the barriers by 5% of theirs. In narrower gaps those were 1.3%, 7% and 27%, the last mostly in a few cases. Cross-sections typically moved under twofold, but at worst by over 10⁵ (in Ge). By the later, fuller set of those repeats, about one in nine distances between the minima, and one in seven Huang–Rhys factors, moved by 10% or more. Searching 26 crossings in all coordinates changed their barriers by about 20% of their mean, and lowered 5 by over 0.1 eV. In a small cell, VASP's HSE06 repeated 172 sums of the two relaxation energies to 0.3% of their mean in the wider gaps, and to 0.5% in the narrower. In one more it ended in another electronic state, and was 55% higher. A barrier that rests on an extended curve is rough. Searching 61 defects again, with three times the random moves, found a lower state at 7 of their 183 stable charges (4%).", "definitions": "Q is the mass-weighted distance along the straight line from the higher charge's minimum (x = 0) to the lower's (x = 1). A charge's relaxation energy is its energy at the other's structure above its own minimum. Its phonon energy is from the cell's curvature along Q about that minimum, and its Huang–Rhys factor counts the phonons in its relaxation. A barrier on the curves is the least classical energy at which the two states meet, with the carrier at its band's edge. Tunnelling or a crossing off the line can make a real activation energy far lower, and a repulsive centre's field adds to it. Marcus's is (released − λ)²/4λ, for the mean relaxation energy λ, where the two are within twofold. A capture is inverted if it releases more than the final charge's relaxation energy. Light's energies are vertical ones, between the level and that band's edge. They're given where they lie in the gap and both charges keep the carrier on the defect, and don't show that it glows. A width is at half height, for a Gaussian. It takes one vibration along the line for all those in the cell, and so is narrower than they would give wherever soft and stiff ones both take part. A cross-section is for direct capture by many phonons alone, into one final structure, and is the coefficient over √(3kT/m), with the density-of-states mass. It leaves out capture through excited or hydrogen-like states, other vibrations, Auger capture and light, so a real one can be far larger. The carrier is taken to be in its band, though many oxides trap holes by themselves. A host's atom between the sites, with an empty site beside it, has sometimes just swung aside by about 1 Å, with its bonds whole. A small v is a vacancy.", "notes_with_values_in_HSE06_unless_they_name_another_method": ["In this host HSE06 traps a hole with no defect, about 0.11 eV from its band's edge. So a defect binds one only by as much as its level is deeper than that.", "Some of these results are doubtful; see the notes after them."], "band_gap_eV": {"HSE06": 5.72, "DD-r²SCAN": 6.58, "HISS": 6.58, "r²SCAN": 4.59}, "level_above_valence_band_eV": {"HSE06": 3.97, "DD-r²SCAN": 4.38, "HISS": 4.58, "r²SCAN": 3.16}, "distance_between_the_minima_u½Å": {"HSE06": 3.68, "DD-r²SCAN": 3.67, "HISS": 3.68, "r²SCAN": 3.64}, "longest_move_of_an_atom_Å": {"HSE06": 0.27, "DD-r²SCAN": 0.27, "HISS": 0.27, "r²SCAN": 0.26}, "part_of_each_relaxation_energy_from_ions_beyond_the_cell_eV": 0.28, "states": [{"charge": 1, "net_spin_μB": 0, "structure_in_HSE06": "One Lu lies on a 7-fold site of Hf, with 6 O at 2.13 to 2.28 Å. A 3-fold site of O is empty, 2.19 Å from the Lu.", "relaxation_energy_eV": {"HSE06": 1.31, "DD-r²SCAN": 1.35, "HISS": 1.39, "r²SCAN": 1.23}, "phonon_energy_meV": {"HSE06": 25, "DD-r²SCAN": 26, "HISS": 26, "r²SCAN": 25}, "Huang_Rhys_factor": {"HSE06": 44.0, "DD-r²SCAN": 45.0, "HISS": 46.0, "r²SCAN": 42.0}}, {"charge": 0, "net_spin_μB": 1, "structure_in_HSE06": "One Lu lies on a 7-fold site of Hf, with 6 O at 2.13 to 2.30 Å. A 3-fold site of O is empty, 2.06 Å from the Lu.", "relaxation_energy_eV": {"HSE06": 1.32, "DD-r²SCAN": 1.37, "HISS": 1.41, "r²SCAN": 1.23}, "phonon_energy_meV": {"HSE06": 26, "DD-r²SCAN": 27, "HISS": 27, "r²SCAN": 26}, "Huang_Rhys_factor": {"HSE06": 43.0, "DD-r²SCAN": 44.0, "HISS": 45.0, "r²SCAN": 40.0}}], "electron_capture": {"reaction": "Lu_Hf–v_O(+1) + e⁻ → Lu_Hf–v_O(0)", "centre": "attractive", "energy_released_eV": {"HSE06": 1.75, "DD-r²SCAN": 2.2, "HISS": 1.99, "r²SCAN": 1.42}, "barrier_rests_on_an_extended_curve_in": "HSE06, DD-r²SCAN, HISS and r²SCAN", "barrier_on_the_curves_eV": {"HSE06": 0.04, "HISS": 0.06, "r²SCAN": 0.01}, "Marcus's_barrier_eV": {"HSE06": 0.04, "DD-r²SCAN": 0.13, "HISS": 0.06, "r²SCAN": 0.01}, "emitted_light_eV": {"HSE06": 0.43, "DD-r²SCAN": 0.83, "HISS": 0.58, "r²SCAN": 0.19}, "its_width_at_0_K_eV": {"DD-r²SCAN": 0.52}, "absorbed_light_that_frees_the_carrier_eV": {"HSE06": 3.06, "DD-r²SCAN": 3.55, "HISS": 3.38, "r²SCAN": 2.66}, "doubts_on_the_cross_section": "A value over 2.7e-14 cm² passes what s-wave scattering allows at 300 K, so it only shows that the capture is very fast.", "direct_multiphonon_cross_section_at_300_K_cm²": {"HSE06": 2.1e-14, "DD-r²SCAN": 1.5e-15, "HISS": 1e-14, "r²SCAN": 4.8e-14}, "its_range_among_the_hybrids_in_decades": 1.1, "in_HSE06": {"coupling_eV_per_u½Å": 0.013, "coupling_taken_at": "Lu_Hf–v_O(0)", "Sommerfeld_factor_at_300_K": 10.0, "coefficient_at_300_K_cm³_per_s": 1.9e-07, "cross_section_cm²": {"150 K": 2.9e-14, "450 K": 1.7e-14}, "its_activation_energy_near_300_K_eV": -0.01}}, "hole_capture": {"reaction": "Lu_Hf–v_O(0) + h⁺ → Lu_Hf–v_O(+1)", "centre": "neutral", "energy_released_eV": {"HSE06": 3.97, "DD-r²SCAN": 4.38, "HISS": 4.58, "r²SCAN": 3.16}, "Marcus's_barrier_eV": {"HSE06": 1.34, "DD-r²SCAN": 1.68, "HISS": 1.8, "r²SCAN": 0.76}, "emitted_light_eV": {"HSE06": 2.66, "DD-r²SCAN": 3.03, "HISS": 3.19, "r²SCAN": 1.93}, "its_width_at_0_K_eV": {"HSE06": 0.52, "DD-r²SCAN": 0.52, "HISS": 0.53, "r²SCAN": 0.5}, "absorbed_light_that_frees_the_carrier_eV": {"HSE06": 5.28, "DD-r²SCAN": 5.75, "HISS": 6.0, "r²SCAN": 4.39}, "doubts_on_the_cross_section": "In HSE06 the capture releases over three times its relaxation energy, where one vibration gives far too little, and other routes usually take over.", "direct_multiphonon_cross_section_at_300_K_cm²": {"HSE06": "under 1e-24", "DD-r²SCAN": "under 1e-24", "HISS": "under 1e-24", "r²SCAN": 6.2e-24}, "in_HSE06": {"coupling_eV_per_u½Å": 0.0066, "coupling_taken_at": "Lu_Hf–v_O(+1)", "Sommerfeld_factor_at_300_K": 1.0}}, "agreement_between_methods": {"the_level_lies": {"in the gap's upper half": "HSE06, DD-r²SCAN, HISS and r²SCAN"}, "the_lower_barrier_on_the_curves_is": {"the electron's": "HSE06, DD-r²SCAN, HISS and r²SCAN"}, "the_electron's_capture_is": {"inverted": "HSE06, DD-r²SCAN, HISS and r²SCAN"}, "the_hole's_capture_is": {"inverted": "HSE06, DD-r²SCAN, HISS and r²SCAN"}, "range_of_λ_among_the_hybrids_as_percent_of_its_mean": 7}, "atoms_in_HSE06": {"orbital_that_takes_the_carrier": "By Löwdin's projections at x = 0.5 and one k-point, which can make like atoms differ, it has 25% on Hf2 (mostly d), 24% on Lu1 (mostly d) and 24% on Hf1 (mostly d), and 3% on the half of the atoms that is furthest from the defect.", "bonds_and_near_distances_that_change_most_Å_from_+1_to_0": ["Hf1–Lu1 4.244 → 3.992", "Hf2–Hf1 3.801 → 3.554", "Hf4–O2 2.412 → 2.208", "Hf2–Lu1 3.564 → 3.397", "O12–Hf1 2.026 → 2.139", "O6–Lu1 2.216 → 2.296", "O3–Lu1 2.155 → 2.223", "Hf2–O11 2.021 → 2.083", "O2–Hf3 2.350 → 2.297"], "shortest_distances_between_a_vacancy's_neighbours_Å": ["Hf–Lu 3.56 → 3.40 (3.31 in the perfect crystal)", "Hf–Hf 3.80 → 3.55 (3.41 in the perfect crystal)", "Hf–Lu 4.24 → 3.99 (3.91 in the perfect crystal)"], "columns": "atom | place at x = 0, in Å from the defect's middle | move to x = 1, in Å | moments at x = 0 and 1, in μB | Bader charges likewise", "nearest_atoms": ["Lu1 | -0.93 0.56 -0.16 | 0.12 -0.06 0.03 | 0.00 0.20 | 2.21 2.14", "O1 | 0.46 1.98 -0.90 | -0.01 0.06 0.01 | 0.00 0.01 | -1.37 -1.37", "O2 | 2.87 -0.99 0.94 | 0.24 -0.05 0.10 | 0.00 0.04 | -1.43 -1.45", "O3 | -2.42 1.69 0.91 | 0.02 -0.02 0.00 | 0.00 0.00 | -1.40 -1.41", "O4 | -1.51 -0.99 -1.58 | 0.01 -0.01 0.00 | 0.00 0.00 | -1.41 -1.41", "O6 | -1.98 1.61 -1.80 | 0.02 -0.02 0.01 | 0.00 0.00 | -1.41 -1.41", "Hf1 | 2.22 -2.24 -0.65 | -0.07 0.11 0.08 | 0.00 0.26 | 2.73 2.50", "O7 | -1.91 -1.07 1.10 | -0.01 -0.01 0.00 | 0.00 0.01 | -1.41 -1.41", "Hf2 | 1.70 0.20 2.21 | -0.01 -0.07 -0.09 | 0.00 0.24 | 2.73 2.47", "O8 | 1.26 -1.23 -2.22 | 0.04 -0.09 -0.11 | 0.00 0.03 | -1.39 -1.39", "O9 | 0.37 -3.04 -0.73 | 0.00 -0.05 -0.04 | 0.00 0.02 | -1.37 -1.38", "O10 | 0.52 -1.40 2.71 | 0.00 -0.03 0.02 | 0.00 0.02 | -1.38 -1.38", "Hf3 | 4.30 0.54 -0.13 | 0.01 0.00 0.01 | 0.00 0.01 | 2.77 2.77", "Hf4 | 3.88 -2.52 2.50 | 0.00 0.02 -0.01 | 0.00 0.01 | 2.77 2.77", "O12 | 3.19 -3.62 -1.77 | -0.03 0.02 0.02 | 0.00 0.01 | -1.39 -1.40"]}, "curves_in_HSE06": {"columns": "x | Q in u½Å | the cell's energy in eV above its own minimum, of Lu_Hf–v_O(+1) | of Lu_Hf–v_O(0). Brackets mark a point that the curve leaves out, as one charge's electrons are changing their state there or before it, and a dash one that wasn't obtained.", "points": ["-1.56 | -5.75 | 2.608 | –", "-1.15 | -4.25 | 1.406 | –", "-0.76 | -2.80 | 0.604 | (2.322)", "-0.37 | -1.36 | 0.141 | (1.779)", "0.00 | 0.00 | 0.000 | 1.035", "0.25 | 0.92 | 0.064 | 0.600", "0.50 | 1.84 | 0.256 | 0.273", "0.75 | 2.76 | 0.575 | 0.069", "1.00 | 3.68 | 1.021 | 0.000", "1.36 | 4.99 | 1.880 | 0.147", "1.72 | 6.32 | 3.015 | 0.608", "2.08 | 7.65 | 4.430 | 1.408", "2.45 | 9.03 | 6.180 | 2.607"]}, "host_crystal": {"primitive_cell_Å": ["5.1136 0.0000 -0.0068", "0.0000 5.1816 0.0000", "-0.8647 0.0000 5.2237"], "supercell_matrix": [[-1, 2, -1], [1, 2, 1], [2, -1, -1]], "nearest_image_Å": 12.4, "means_over_directions_in_r²SCAN": {"optical_permittivity": 4.55, "static_permittivity": 17.6, "mean_longitudinal_optical_phonon_meV": 83}, "masses_of_one_band_and_valley_in_HSE06": {"electron": {"density_of_states": 1.6, "harmonic_mean": 1.3}, "hole": {"density_of_states": 3.1, "harmonic_mean": 2.7}}}, "notes_on_the_results": {"notes_with_values_in_HSE06_unless_they_name_another_method": ["This Lu_Hf–v_O(0) lies 0.05 eV above the lowest that was found at that charge. The level between the two charges' lowest states is at 3.92 eV from the valence band's edge."]}, "run_times": ["HSE06 relaxation and search for lower electronic states in our DFT code, 3 runs (143 atoms): 29 to 32 s each on one H100.", "HSE06 in our DFT code: both charges' relaxations, the points of both curves, and the searches for lower electronic states (143 atoms): 207 s on one H100.", "HSE06 relaxation of the perfect supercell, and band edges in the primitive cell, in our DFT code (144 atoms): 19 s on one H200.", "HSE06 electron–phonon couplings with the band edges in our DFT code (143 atoms): 160 s on one H100.", "DD-r²SCAN in our DFT code: both charges' relaxations, the points of both curves, and the searches for lower electronic states (143 atoms): 260 s on one H100.", "DD-r²SCAN relaxation of the perfect supercell, and band edges in the primitive cell, in our DFT code (144 atoms): 17 s on one H200.", "HISS in our DFT code: both charges' relaxations, the points of both curves, and the searches for lower electronic states (143 atoms): 330 s on one H100.", "HISS relaxation of the perfect supercell, and band edges in the primitive cell, in our DFT code (144 atoms): 49 s on one H200.", "r²SCAN in our DFT code: both charges' relaxations, the points of both curves, and the searches for lower electronic states (143 atoms): 1,015 s on 32 vCPUs (AMD EPYC 9755).", "r²SCAN relaxation of the perfect supercell, and band edges in the primitive cell, in our DFT code (144 atoms): 20 s on 32 vCPUs (AMD EPYC)."]}